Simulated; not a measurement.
{"formula": "NaNiIO6", "space_group": "P312", "property": "lattice thermal conductivity", "of": {"temperature_K": 600}, "method": {"name": "the phonons' Boltzmann equation with three-phonon, four-phonon and isotope scattering, and wave-like tunnelling between branches, on forces from r²SCAN", "program": "The DFT code, phono3py 4.13 and FourPhonon 1.3, with our own scripts for the force constants", "known_error": "In our test of r²SCAN near 300 K on 44 crystals that are bonded in three dimensions, it lay typically 13% above single crystals' measured values and 50% above polycrystals', and one in ten was off by a factor of 2."}, "notes": ["The crystal is taken as perfectly ordered, and any mixing of its elements on one kind of site, as in a solid solution, would usually lower the conductivity, and greatly if their masses differ widely.", "The conductivity is a mean over directions, for the perfect lattice as it is at 0 K, whether or not that survives to this temperature.", "The force constants were fitted to the forces in 158 randomly displaced supercells, with Born charges found by perturbation theory with r²SCAN.", "The strongest bonds set the cubic forces' share, which says little of a loosely held atom.", "The carriers' medians are weighted by the heat that each mode carries, and that of the free path needn't be the product of the other two. These medians follow whichever modes still carry the heat, so more scattering can raise them.", "The carriers' speed along a direction is only its part that way, and the figures that name no direction are of the mean.", "Branches are counted from the lowest at each wavevector.", "The phonons' mesh has 1,089 wavevectors, and a listed mode's share of the heat is that of all its equivalent wavevectors together. The modes nearest Γ also stand for the longer waves that the mesh misses, so their shares, and those of the lowest frequencies, depend on the mesh. The four-phonon rates are sampled at random, so the lifetime and share of a mode that is scattered mostly that way can be far off.", "Tunnelling between branches is in the conductivity, and is left out of the shares of the heat and of the medians.", "Wavevectors q are in the reciprocal axes of the conventional cell.", "The values leave out spin–orbit coupling.", "The remaining notes are on the crystal's structure and ground state.", "The gap in r²SCAN is typically 20 to 30% too narrow, by our tests."], "structure": {"cell": {"a": 4.935, "c": 5.189}, "sites": [["Na", "1a", 0, 0, 0], ["Ni", "1d", "1/3", "2/3", 0.5], ["I", "1f", "2/3", "1/3", 0.5], ["O", "6l", 0.003, 0.3737, 0.7019]], "relaxed_in": "r²SCAN", "starting_structure": "a calculated one from the Materials Project"}, "values": {"conductivity_W_per_m_K": 5.8, "conductivity_by_axis_W_per_m_K": {"a": 8.4, "b": 8.4, "c": 0.81}, "isotopically_pure_conductivity_W_per_m_K": 5.9, "conductivity_in_100_nm_grains_W_per_m_K": 4.7, "conductivity_by_axis_within_one_100_nm_grain_W_per_m_K": {"a": 6.7, "b": 6.7, "c": 0.71}, "frequency_below_which_heat_is_carried_in_100_nm_grains_cm-1": {"50%": 96, "90%": 258}, "percent_of_heat_by_the_lowest_three_branches_in_100_nm_grains": 84, "lattice_thermal_diffusivity_mm2_per_s": 1.9, "isochoric_heat_capacity_MJ_per_m3_K": 3.09, "heat_carriers": {"median_free_path_nm": 17, "median_speed_km_per_s": 3.5, "median_lifetime_ps": 4.9, "percent_of_heat_capacity_that_carries_half_the_heat": 2.1}, "heat_carriers_along_the_best_direction": {"median_speed_km_per_s": 3.0, "median_lifetime_ps": 4.9, "percent_of_heat_capacity_that_carries_half_the_heat": 1.2}, "heat_carriers_along_the_worst_direction": {"median_speed_km_per_s": 1.4, "median_lifetime_ps": 5.7, "percent_of_heat_capacity_that_carries_half_the_heat": 0.43}, "frequency_below_which_heat_is_carried_cm-1": {"50%": 92, "90%": 217}, "percent_of_heat_by_frequency_cm-1": {"0 to 50": 8, "50 to 100": 55, "100 to 150": 23, "150 to 200": 2, "200 to 250": 2, "250 to 300": 2, "300 to 350": 3, "over 350": 4}, "percent_of_heat_by_branch": {"1": 16, "2": 33, "3": 38, "4": 0, "5": 1, "6": 1, "7 to 27": 11}, "modes_that_carry_the_most_heat": [{"branch": 3, "at": "q = (1/11, 0, 0)", "equivalent_wavevectors": 6, "frequency_cm-1": 50, "speed_km_per_s": 7.0, "lifetime_ps": 20, "percent_of_heat": 6.4}, {"branch": 3, "at": "q = (1/11, 0, 1/9)", "equivalent_wavevectors": 12, "frequency_cm-1": 53, "speed_km_per_s": 6.6, "lifetime_ps": 6.3, "percent_of_heat": 3.2}, {"branch": 3, "at": "q = (2/11, 0, 1/9)", "equivalent_wavevectors": 12, "frequency_cm-1": 100, "speed_km_per_s": 6.5, "lifetime_ps": 6.9, "percent_of_heat": 2.6}, {"branch": 3, "at": "q = (1/11, 1/11, 0)", "equivalent_wavevectors": 6, "frequency_cm-1": 85, "speed_km_per_s": 6.5, "lifetime_ps": 9.9, "percent_of_heat": 2.1}, {"branch": 3, "at": "q = (2/11, −1/11, 1/9)", "equivalent_wavevectors": 6, "frequency_cm-1": 83, "speed_km_per_s": 6.0, "lifetime_ps": 11, "percent_of_heat": 1.9}, {"branch": 2, "at": "q = (1/11, 1/11, 1/9)", "equivalent_wavevectors": 6, "frequency_cm-1": 50, "speed_km_per_s": 3.7, "lifetime_ps": 28, "percent_of_heat": 1.8}, {"branch": 3, "at": "q = (2/11, 0, 0)", "equivalent_wavevectors": 6, "frequency_cm-1": 99, "speed_km_per_s": 6.7, "lifetime_ps": 8.3, "percent_of_heat": 1.7}, {"branch": 2, "at": "q = (1/11, 0, 0)", "equivalent_wavevectors": 6, "frequency_cm-1": 28, "speed_km_per_s": 3.8, "lifetime_ps": 16, "percent_of_heat": 1.5}], "heat_capacity_weighted_anharmonic_linewidth_percent_of_frequency": 2.5, "cubic_forces_at_classical_thermal_displacements_percent_of_harmonic": 19, "four_phonon_percent_of_heat_carrying_phonons_scattering": 18, "tunnelling_percent_of_conductivity": 5}, "ground_state": {"method": "r²SCAN", "program": "dft", "energy_above_hull_meV_per_atom": 0, "magnetic_order": "none"}, "notes_on_the_results": {"notes": ["The conductivity would be 24% higher without four-phonon scattering, and unchanged in the relaxation-time approximation.", "Our own correction for the longest sound waves, which phono3py's mesh samples poorly, gives 6% of the conductivity.", "The grains' walls are taken to scatter every phonon. The conductivity in grains includes 0.28 W/(m K) of tunnelling, which was calculated again with the walls' scattering added to the modes' widths. The values by axis within one grain include tunnelling.", "Tunnelling isn't calculated again for the mean values without four-phonon scattering and with one isotope of each element, but is held at 0.28 W/(m K).", "By the fitted force constants, the lowest optical mode at Γ is 163 cm⁻¹, moving the atoms mostly perpendicular to c, with 92% of its kinetic energy on Na; and the lowest mode of the waves that double the cell, at A, is 45 cm⁻¹, moving the atoms mostly perpendicular to c, with 46% of its kinetic energy on I, 34% on O and 21% on Ni. A mode can be low because its atoms are heavy, so these shares needn't show which atom is held most loosely.", "A separate calculation of its harmonic spectrum, by frozen waves, found no imaginary mode at its own wavevectors."]}, "run_times": {"this_property": ["Drawing of randomly displaced supercells: 2 s on 4 vCPUs (AMD EPYC).", "r²SCAN single point, 76 runs: from 9 s (45 atoms, 12 k-points) to 26 s (45 atoms, 36 k-points) on 16 vCPUs (AMD EPYC), summing to 16 min.", "r²SCAN single point, 86 runs: from 11 s (27 atoms, 16 k-points) to 28 s (36 atoms, 18 k-points) on 4 vCPUs (AMD EPYC), summing to 30 min.", "r²SCAN DFPT permittivity and Born charges with their ground state (9 atoms, 150 k-points, further k-points of its own for the field's response): 13 s on 16 vCPUs (AMD EPYC).", "phono3py and FourPhonon, phonon Boltzmann transport with three-phonon scattering and randomly sampled four-phonon processes, after a fit of force constants to given forces (9 atoms, 1,089 three-phonon q-points): 4.2 min on 16 vCPUs (Intel Xeon).", "Together these used 7.4 vCPU-hours."]}}